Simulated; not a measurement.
{"material": "Sb(0001) on PbWO₄(001) (scheelite structure)", "family": "metal films on oxides and halides", "design": {"metal": "Sb(0001)", "substrate": "PbWO4(001)"}, "interface": "Sb(0001) on PbWO₄(001) (scheelite structure)", "metal_structure": "α-arsenic", "model": "A clean film on a clean face, at 0 K. It is strained to a common cell with at least six of its atoms to a layer, and never to a smaller one or a multiple of that, even where the two lattices match, so it usually meets the face at many different sites. The work of adhesion is the work to part them, or twice the metal's surface energy if that is less. The contact angle follows from it by the Young–Dupré equation.", "method": "r²SCAN+rVV10 with PAW at 450 eV, in the DFT code. The learned potential PET-MAD searched for the face's reconstruction and the film's placing, and DFT relaxed the lowest that it found, with the ceramic's lower half held and the film's outer layers rigid. There is no dipole correction. Each material's crystal and surface energy, and an insulator's band edges, were calculated once beforehand, and aren't among this design's timed runs.", "check_against_measurements": {"summary": "The work of adhesion was compared with published wetting, mostly read at second hand (Harding 1970, Ogino 1973, Li 1992, Gladkikh 2015, and others). Nearly all is of liquid drops, whose works were divided by 0.78, the median ratio of the liquids' measured tensions to the calculated surface energies. On 46 pairs, changes were 0.73 J/m² off, against 0.84 for predicting none, but changes of substrate alone were no better than predicting none, and Fe, Co and Ni on silica came out about 1 J/m² too low. So the least change is supported only for a change of metal. A single contact angle, fitted to all pairs, does better, at 0.60. Pairs that reacted in the laboratory were left out, though some are allowed here, such as Ti on MgO. The angle was not scored, and the height and the barrier are unchecked. Three pairs that were found later, on Y₂O₃ and BaTiO₃, were missed by 0.4 to 0.6 J/m², and leave those figures nearly as they are. Only 16 of the listed crystals were compared, so the rest are unchecked, as are films of Sb, Bi and compounds.", "properties": {"work of adhesion": {"bar": "missed, with an error in a change of 0.73 J/m² where at most 0.45 was allowed, and 73% of signs right where 80% were needed", "least_change_taken_as_resolved": "0.8 J/m²"}}, "failed": {"a work of adhesion's change between two substrates": "an error in a change of 0.68 J/m², against a bar of 0.45 and 0.60 for predicting no change"}}, "warnings": ["There is no Hubbard U, and no spin unless the metal is a magnet, so electrons that pass to the oxide's cations are poorly described.", "There is no spin–orbit coupling, which weakens the bonds of metallic bismuth, and lowers the conduction edge of a compound of lead or bismuth."], "work_of_adhesion_J_per_m2": 0.3, "work_to_part_J_per_m2": 0.3, "work_to_part_before_sides_relax_J_per_m2": 0.32, "work_to_part_by_PET_MAD_J_per_m2": 0.19, "given_back_as_sides_relax_J_per_m2": {"film": 0.01, "ceramic": 0.01}, "contact_angle_degrees": 90, "metal_surface_energy_J_per_m2": 0.3, "ceramic_surface_energy_mean_of_both_faces_J_per_m2": 0.52, "first_layer_above_highest_ceramic_atom_angstrom": 2.74, "first_layer_to_nearest_ceramic_atom": {"Sb–O": {"least_angstrom": 3.19, "mean_angstrom": 3.52, "film_atoms": 9, "film_atoms_near_the_least": 5, "near_means_within_angstrom": 0.35}, "Sb–Pb": {"least_angstrom": 3.66, "mean_angstrom": 4.23, "film_atoms": 9, "film_atoms_near_the_least": 4, "near_means_within_angstrom": 0.35}, "Sb–W": {"least_angstrom": 3.93, "mean_angstrom": 4.39, "film_atoms": 9, "film_atoms_near_the_least": 4, "near_means_within_angstrom": 0.35}}, "in_the_top_angstrom_of_a_cell_of_the_bare_face": "2 O and 1 Pb", "area_angstrom2": 148.6, "film_principal_strains": [0.0287, -0.0102], "angle_as_laid_between_film_shortest_in_plane_bond_and_face_shortest_repeat_degrees": 15.9, "k_mesh": [4, 2, 1], "electron_barrier_with_HSE06_edges_eV": 1.28, "ceramic_HSE06_gap_on_its_mesh_eV": 4.36, "barrier_range_over_the_middle_atoms_eV": 0.34, "barrier_definition": "The bulk's HSE06 conduction edge, lined up on the electrostatic potential at the slab's middle atoms, less the slab's r²SCAN+rVV10 Fermi level. The range is the span of those atoms' line-ups. That span is between single sites of a thin, relaxed slab, and isn't the mean's error. In 173 test designs the innermost atoms alone moved the mean by at most about 0.25 eV.", "bulk_HSE06_and_r2SCAN_edges_seconds_on_16_CPUs": 376, "crystals": ["PbWO₄ is indexed in I41/a, with a = 5.452 Å, c = 11.933 Å, as DFT relaxed it. It started from the Crystallography Open Database's entry 9009813, which PET-MAD relaxed first.", "Sb is indexed in R-3m, with a = 4.328 Å, c = 11.344 Å, as DFT relaxed it. It started from the Crystallography Open Database's entry 9009655, which PET-MAD relaxed first."], "structure_relaxed_by_PET_MAD": {"cell_angstrom": [[5.452, 5.452, 0.0], [-10.905, 16.357, 0.0], [0.0, 0.0, 33.675]], "elements": ["O", "O", "O", "O", "O", "O", "O", "O", "O", "O", "Pb", "Pb", "Pb", "Pb", "Pb", "W", "W", "W", "W", "W", "O", "O", "O", "O", "O", "O", "O", "O", "O", "O", "O", "O", "O", "O", "O", "O", "O", "O", "O", "O", "Pb", "Pb", "Pb", "Pb", "Pb", "W", "W", "W", "W", "W", "O", "O", "O", "O", "O", "O", "O", "O", "O", "O", "O", "O", "O", "O", "O", "O", "O", "O", "O", "O", "Pb", "Pb", "Pb", "Pb", "Pb", "W", "W", "W", "W", "W", "O", "O", "O", "O", "O", "O", "O", "O", "O", "O", "O", "O", "O", "O", "O", "O", "O", "O", "O", "O", "Pb", "Pb", "Pb", "Pb", "Pb", "W", "W", "W", "W", "W", "O", "O", "O", "O", "O", "O", "O", "O", "O", "O", "Sb", "Sb", "Sb", "Sb", "Sb", "Sb", "Sb", "Sb", "Sb", "Sb", "Sb", "Sb", "Sb", "Sb", "Sb", "Sb", "Sb", "Sb", "Sb", "Sb", "Sb", "Sb", "Sb", "Sb", "Sb", "Sb", "Sb", "Sb", "Sb", "Sb", "Sb", "Sb", "Sb", "Sb", "Sb", "Sb", "Sb", "Sb", "Sb", "Sb", "Sb", "Sb", "Sb", "Sb", "Sb", "Sb", "Sb", "Sb", "Sb", "Sb", "Sb", "Sb", "Sb", "Sb"], "positions_angstrom": [[-4.708, 15.014, 5.5], [-4.708, 20.467, 5.5], [0.745, 4.11, 5.5], [0.745, 9.562, 5.5], [-4.708, 9.562, 5.5], [-0.926, 12.71, 5.535], [-6.378, 12.71, 5.535], [-6.378, 18.163, 5.535], [-0.926, 1.806, 5.535], [-0.926, 7.258, 5.535], [-2.641, 11.039, 6.462], [-2.641, 16.491, 6.462], [-8.093, 16.491, 6.462], [2.811, 5.586, 6.462], [-2.641, 5.586, 6.462], [-5.404, 13.784, 6.525], [-5.404, 19.236, 6.525], [0.048, 2.879, 6.525], [0.048, 8.331, 6.525], [-5.404, 8.331, 6.525], [-4.011, 12.85, 7.264], [-4.011, 18.302, 7.264], [1.441, 1.945, 7.264], [1.441, 7.398, 7.264], [-4.011, 7.398, 7.264], [-1.116, 14.646, 7.633], [-6.568, 14.646, 7.633], [-6.568, 20.098, 7.633], [-1.116, 3.741, 7.633], [-1.116, 9.194, 7.633], [-1.188, 11.8, 8.341], [-6.641, 11.8, 8.341], [-6.641, 17.252, 8.341], [4.264, 6.348, 8.341], [-1.188, 6.348, 8.341], [-4.071, 15.645, 8.387], [-9.524, 15.645, 8.387], [1.381, 4.74, 8.387], [1.381, 10.192, 8.387], [-4.071, 10.192, 8.387], [-2.675, 13.67, 9.351], [-8.127, 13.67, 9.351], [-8.127, 19.122, 9.351], [2.777, 8.217, 9.351], [-2.675, 8.217, 9.351], [-5.432, 10.901, 9.331], [-5.432, 16.353, 9.331], [-10.884, 16.353, 9.331], [0.021, 5.448, 9.331], [0.021, 10.901, 9.331], [-4.668, 12.168, 10.332], [-4.668, 17.621, 10.332], [0.785, 1.264, 10.332], [0.785, 6.716, 10.332], [0.785, 12.168, 10.332], [-6.237, 9.641, 10.332], [-6.237, 15.094, 10.332], [-6.237, 20.546, 10.332], [-0.785, 4.189, 10.332], [-0.785, 9.641, 10.332], [-1.972, 12.136, 11.496], [-7.441, 12.114, 11.525], [-7.424, 17.587, 11.475], [3.47, 6.672, 11.522], [-1.983, 6.67, 11.494], [-3.488, 15.13, 11.462], [-8.934, 15.133, 11.446], [1.972, 4.231, 11.473], [1.964, 9.677, 11.446], [-3.475, 9.686, 11.466], [-5.416, 13.657, 12.339], [-5.394, 19.11, 12.335], [0.051, 2.757, 12.342], [0.04, 8.202, 12.336], [-5.386, 8.208, 12.341], [-2.715, 10.903, 12.519], [-2.737, 16.331, 12.54], [-8.171, 16.353, 12.495], [2.726, 5.438, 12.542], [-2.731, 5.436, 12.511], [-3.967, 11.813, 13.47], [-3.981, 17.263, 13.477], [-9.413, 17.265, 13.45], [1.473, 6.358, 13.482], [-3.971, 6.361, 13.457], [-1.362, 15.591, 13.469], [-6.815, 15.603, 13.426], [4.098, 4.685, 13.461], [-1.364, 4.695, 13.443], [-1.357, 10.144, 13.442], [-1.312, 12.831, 14.444], [-6.8, 12.845, 14.522], [-6.754, 18.288, 14.464], [4.106, 7.382, 14.475], [-1.324, 7.389, 14.505], [-3.862, 14.66, 14.16], [-9.347, 14.64, 14.197], [1.596, 3.744, 14.204], [1.566, 9.202, 14.158], [-3.877, 9.188, 14.229], [-5.384, 11.016, 15.295], [-5.42, 16.459, 15.288], [0.081, 0.103, 15.278], [0.037, 5.56, 15.297], [0.062, 11.004, 15.284], [-2.659, 13.783, 15.213], [-8.179, 13.758, 15.284], [2.814, 2.883, 15.254], [2.738, 8.312, 15.233], [-2.678, 8.32, 15.294], [-3.573, 12.705, 16.262], [-3.674, 18.125, 16.304], [-8.992, 18.155, 16.304], [1.796, 7.237, 16.267], [-3.596, 7.229, 16.327], [-1.94, 14.967, 16.3], [-7.486, 14.97, 16.348], [3.549, 4.082, 16.314], [-2.013, 4.058, 16.31], [-1.951, 9.527, 16.345], [-5.933, 17.001, 19.006], [-4.732, 21.258, 19.011], [-7.764, 24.261, 19.035], [-10.785, 27.311, 19.034], [-13.836, 30.317, 19.028], [-8.997, 20.035, 19.009], [-6.537, 28.506, 18.999], [-9.593, 31.554, 19.0], [-1.692, 18.198, 18.998], [-6.539, 19.45, 20.472], [-5.32, 23.682, 20.528], [-8.335, 26.719, 20.496], [-11.38, 29.757, 20.508], [-3.497, 16.419, 20.502], [-9.572, 22.466, 20.524], [-12.599, 25.497, 20.469], [-10.18, 33.967, 20.527], [-2.285, 20.646, 20.468], [-5.28, 14.638, 22.884], [-4.069, 18.878, 22.884], [-7.098, 21.908, 22.884], [-10.127, 24.937, 22.884], [-13.156, 27.966, 22.884], [-2.857, 23.119, 22.884], [-5.886, 26.148, 22.884], [-8.915, 29.177, 22.884], [-11.944, 32.206, 22.884], [-5.886, 17.061, 24.394], [-4.674, 21.302, 24.394], [-7.704, 24.331, 24.394], [-10.733, 27.36, 24.394], [-13.762, 30.389, 24.394], [-8.915, 20.09, 24.394], [-6.492, 28.572, 24.394], [-9.521, 31.601, 24.394], [-1.645, 18.273, 24.394], [-6.492, 19.484, 26.665], [-5.28, 23.725, 26.665], [-8.309, 26.754, 26.665], [-11.338, 29.783, 26.665], [-3.463, 16.455, 26.665], [-9.521, 22.514, 26.665], [-12.55, 25.543, 26.665], [-10.127, 34.024, 26.665], [-2.251, 20.696, 26.665], [-5.28, 14.638, 28.175], [-4.069, 18.878, 28.175], [-7.098, 21.908, 28.175], [-10.127, 24.937, 28.175], [-13.156, 27.966, 28.175], [-2.857, 23.119, 28.175], [-5.886, 26.148, 28.175], [-8.915, 29.177, 28.175], [-11.944, 32.206, 28.175]]}, "structure_relaxed_by_DFT": {"cell_angstrom": [[5.452, 5.452, 0.0], [-10.905, 16.357, 0.0], [0.0, 0.0, 33.675]], "elements": ["O", "O", "O", "O", "O", "O", "O", "O", "O", "O", "Pb", "Pb", "Pb", "Pb", "Pb", "W", "W", "W", "W", "W", "O", "O", "O", "O", "O", "O", "O", "O", "O", "O", "O", "O", "O", "O", "O", "O", "O", "O", "O", "O", "Pb", "Pb", "Pb", "Pb", "Pb", "W", "W", "W", "W", "W", "O", "O", "O", "O", "O", "O", "O", "O", "O", "O", "O", "O", "O", "O", "O", "O", "O", "O", "O", "O", "Pb", "Pb", "Pb", "Pb", "Pb", "W", "W", "W", "W", "W", "O", "O", "O", "O", "O", "O", "O", "O", "O", "O", "O", "O", "O", "O", "O", "O", "O", "O", "O", "O", "Pb", "Pb", "Pb", "Pb", "Pb", "W", "W", "W", "W", "W", "O", "O", "O", "O", "O", "O", "O", "O", "O", "O", "Sb", "Sb", "Sb", "Sb", "Sb", "Sb", "Sb", "Sb", "Sb", "Sb", "Sb", "Sb", "Sb", "Sb", "Sb", "Sb", "Sb", "Sb", "Sb", "Sb", "Sb", "Sb", "Sb", "Sb", "Sb", "Sb", "Sb", "Sb", "Sb", "Sb", "Sb", "Sb", "Sb", "Sb", "Sb", "Sb", "Sb", "Sb", "Sb", "Sb", "Sb", "Sb", "Sb", "Sb", "Sb", "Sb", "Sb", "Sb", "Sb", "Sb", "Sb", "Sb", "Sb", "Sb"], "positions_angstrom": [[-4.708, 15.014, 5.5], [-4.708, 20.467, 5.5], [0.745, 4.11, 5.5], [0.745, 9.562, 5.5], [-4.708, 9.562, 5.5], [-0.926, 12.71, 5.535], [-6.378, 12.71, 5.535], [-6.378, 18.163, 5.535], [-0.926, 1.806, 5.535], [-0.926, 7.258, 5.535], [-2.641, 11.039, 6.462], [-2.641, 16.491, 6.462], [-8.093, 16.491, 6.462], [2.811, 5.586, 6.462], [-2.641, 5.586, 6.462], [-5.404, 13.784, 6.525], [-5.404, 19.236, 6.525], [0.048, 2.879, 6.525], [0.048, 8.331, 6.525], [-5.404, 8.331, 6.525], [-4.011, 12.85, 7.264], [-4.011, 18.302, 7.264], [1.441, 1.945, 7.264], [1.441, 7.398, 7.264], [-4.011, 7.398, 7.264], [-1.116, 14.646, 7.633], [-6.568, 14.646, 7.633], [-6.568, 20.098, 7.633], [-1.116, 3.741, 7.633], [-1.116, 9.194, 7.633], [-1.188, 11.8, 8.341], [-6.641, 11.8, 8.341], [-6.641, 17.252, 8.341], [4.264, 6.348, 8.341], [-1.188, 6.348, 8.341], [-4.071, 15.645, 8.387], [-9.524, 15.645, 8.387], [1.381, 4.74, 8.387], [1.381, 10.192, 8.387], [-4.071, 10.192, 8.387], [-2.675, 13.67, 9.351], [-8.127, 13.67, 9.351], [-8.127, 19.122, 9.351], [2.777, 8.217, 9.351], [-2.675, 8.217, 9.351], [-5.432, 10.901, 9.331], [-5.432, 16.353, 9.331], [-10.884, 16.353, 9.331], [0.021, 5.448, 9.331], [0.021, 10.901, 9.331], [-4.668, 12.168, 10.332], [-4.668, 17.621, 10.332], [0.785, 1.264, 10.332], [0.785, 6.716, 10.332], [0.785, 12.168, 10.332], [-6.237, 9.641, 10.332], [-6.237, 15.094, 10.332], [-6.237, 20.546, 10.332], [-0.785, 4.189, 10.332], [-0.785, 9.641, 10.332], [-1.963, 12.121, 11.452], [-7.427, 12.115, 11.467], [-7.415, 17.574, 11.438], [3.478, 6.664, 11.472], [-1.969, 6.664, 11.445], [-3.496, 15.149, 11.389], [-8.946, 15.145, 11.389], [1.961, 4.242, 11.403], [1.955, 9.696, 11.377], [-3.488, 9.693, 11.402], [-5.417, 13.66, 12.357], [-5.397, 19.106, 12.351], [0.051, 2.756, 12.363], [0.038, 8.199, 12.346], [-5.388, 8.206, 12.356], [-2.716, 10.889, 12.477], [-2.727, 16.329, 12.486], [-8.169, 16.341, 12.462], [2.729, 5.427, 12.493], [-2.724, 5.429, 12.466], [-3.947, 11.819, 13.43], [-3.95, 17.272, 13.434], [-9.387, 17.278, 13.422], [1.495, 6.362, 13.438], [-3.936, 6.376, 13.422], [-1.347, 15.581, 13.398], [-6.809, 15.583, 13.381], [4.107, 4.672, 13.399], [-1.351, 4.682, 13.382], [-1.355, 10.122, 13.389], [-1.294, 12.803, 14.41], [-6.788, 12.825, 14.469], [-6.734, 18.258, 14.433], [4.122, 7.368, 14.444], [-1.309, 7.361, 14.459], [-3.829, 14.668, 14.054], [-9.315, 14.667, 14.093], [1.632, 3.758, 14.093], [1.602, 9.224, 14.041], [-3.846, 9.21, 14.125], [-5.381, 11.032, 15.313], [-5.4, 16.48, 15.326], [0.091, 0.122, 15.307], [0.046, 5.585, 15.325], [0.081, 11.024, 15.31], [-2.657, 13.784, 15.137], [-8.168, 13.778, 15.201], [2.816, 2.886, 15.175], [2.741, 8.333, 15.154], [-2.67, 8.33, 15.211], [-3.623, 12.741, 16.167], [-3.716, 18.186, 16.206], [-9.044, 18.198, 16.21], [1.737, 7.3, 16.164], [-3.64, 7.284, 16.236], [-1.939, 14.98, 16.2], [-7.473, 14.997, 16.245], [3.552, 4.091, 16.216], [-2.02, 4.096, 16.208], [-1.939, 9.54, 16.245], [-5.936, 16.998, 18.948], [-4.751, 21.258, 18.958], [-7.745, 24.218, 19.038], [-10.795, 27.305, 18.964], [-13.863, 30.314, 19.048], [-9.046, 20.048, 19.003], [-6.516, 28.481, 18.932], [-9.629, 31.565, 18.961], [-1.656, 18.158, 18.972], [-6.56, 19.442, 20.428], [-5.318, 23.659, 20.541], [-8.342, 26.703, 20.446], [-11.388, 29.738, 20.487], [-3.512, 16.42, 20.494], [-9.587, 22.462, 20.536], [-12.612, 25.477, 20.398], [-10.182, 33.95, 20.554], [-2.292, 20.626, 20.408], [-5.28, 14.638, 22.813], [-4.068, 18.878, 22.813], [-7.097, 21.908, 22.813], [-10.126, 24.937, 22.813], [-13.156, 27.966, 22.813], [-2.857, 23.119, 22.813], [-5.886, 26.148, 22.813], [-8.915, 29.177, 22.813], [-11.944, 32.206, 22.813], [-5.886, 17.061, 24.324], [-4.674, 21.302, 24.324], [-7.703, 24.331, 24.324], [-10.732, 27.36, 24.324], [-13.761, 30.389, 24.324], [-8.915, 20.09, 24.324], [-6.492, 28.572, 24.324], [-9.521, 31.601, 24.324], [-1.645, 18.273, 24.324], [-6.492, 19.484, 26.595], [-5.28, 23.725, 26.595], [-8.309, 26.754, 26.595], [-11.338, 29.783, 26.595], [-3.462, 16.455, 26.595], [-9.52, 22.513, 26.595], [-12.55, 25.542, 26.595], [-10.126, 34.024, 26.595], [-2.251, 20.696, 26.595], [-5.28, 14.638, 28.105], [-4.068, 18.878, 28.105], [-7.097, 21.908, 28.105], [-10.126, 24.937, 28.105], [-13.156, 27.966, 28.105], [-2.857, 23.119, 28.105], [-5.886, 26.148, 28.105], [-8.915, 29.177, 28.105], [-11.944, 32.206, 28.105]]}, "run_times": ["search of a film's placings with PET-MAD (174 atoms): 254 s on 16 vCPUs (AMD EPYC).", "r²SCAN+rVV10 relaxation of a slab, 5 runs (54 to 174 atoms): 71 to 1,396 s each on 16 vCPUs (AMD EPYC, Intel Xeon).", "r²SCAN+rVV10 levels of a slab (174 atoms): 216 s on 16 vCPUs (AMD EPYC)."]}